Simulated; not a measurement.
{"formula": "TbReB4", "space_group": "Pbam", "property": "orbital make-up of the electronic states", "method": {"name": "r²SCAN, with Löwdin's projections of the states", "program": "our DFT code", "known_error": "In our tests on 61 crystals, our DFT code and VASP agreed within 0.05 eV on a centre and 1 point on a share nine times in ten, but another choice of orbitals often changes a share by 10 to 60% of itself, and typically moves a centre by 0.1 eV, or by 0.3 for an early metal's d and 0.7 for a metal's p."}, "notes": ["Our DFT code projects the states on free atoms' orbitals, made orthogonal by Löwdin's method, and our own script averages over energy, so counts and shares are approximate.", "A shell's centre is the mean energy of the middle 80% of its filled states, over all its element's atoms, and its marks are the means around their 10% and 90% points. Its count includes its share of the bonds, so a formally empty shell has one too.", "Energies are from the Fermi level, and states are counted down to −12 eV, or −17 for Tb 5d and B 2p. A shell may have gaps between its marks, so its centre is a mean and needn't be a level. Weight in a distant band can pull a mark far out, and the centre too.", "Densities of states are of both spins, and are converged to about 5%, except beside narrow peaks and in dips. Those at the Fermi level are averaged over about 0.1 eV, so beside a steep edge they take in its tail.", "The rest of the states lies in shells that aren't named, such as most elements' outer s, or in no orbital, as between the atoms. Most metals' empty p shells aren't projected on, so their neighbours' counts and shares take in part of that weight.", "The d shell of Tb is wide enough to take in part of the neighbours' states, so its weight in the filled states and at the Fermi level can be too high.", "These states are calculated without spin–orbit coupling, which would split Re 5d.", "The remaining notes are on the crystal's structure and ground state.", "Tb is calculated as trivalent, with its 4f electrons held in the core, so their moment and levels are left out. Its PAW file is pslibrary's, regenerated with an added f projector that was set by agreement with VASP.", "The ground state's values with spin–orbit coupling are our DFT code's without it, plus the changes that VASP finds in r²SCAN, since our DFT code can't add it with our PAW files that hold 4f electrons in the core."], "structure": {"cell": {"a": 5.972, "b": 11.553, "c": 3.616}, "sites": [["Tb", "4g", 0.1258, 0.1503, 0], ["Re", "4g", 0.1319, 0.4134, 0], ["B", "4h", 0.0234, 0.6916, 0.5], ["B", "4h", 0.1136, 0.5471, 0.5], ["B", "4h", 0.1375, 0.9685, 0.5], ["B", "4h", 0.214, 0.8156, 0.5]], "relaxed_in": "r²SCAN", "starting_structure": "a calculated one from the Materials Project"}, "values": {"filled_shells": {"Tb 5d": {"electrons_per_atom": 2.1, "centre_eV": -4.35, "lower_mark_eV": -9.9, "upper_mark_eV": -1.3}, "Re 5d": {"electrons_per_atom": 5.7, "centre_eV": -3.71, "lower_mark_eV": -7.8, "upper_mark_eV": -0.9}, "B 2p": {"electrons_per_atom": 2.5, "centre_eV": -5.03, "lower_mark_eV": -9.9, "upper_mark_eV": -2.2}}, "states_at_the_fermi_level_per_eV_per_atom": 0.25, "mean_states_per_eV_per_atom_in_ranges_from_the_fermi_level": {"−1.5 to 0 eV": 0.15, "−0.3 to 0 eV": 0.21, "0 to 0.3 eV": 0.33, "0 to 1.5 eV": 0.24}, "shares_at_the_fermi_level_percent": {"Re 5d": 58, "B 2p": 22, "Tb 5d": 17, "the rest": 4}, "states_at_the_fermi_level_per_eV_per_atom_of_its_element": {"Tb 5d": 0.25, "Re 5d": 0.87, "B 2p": 0.083}}, "ground_state": {"method": "r²SCAN", "program": "our DFT code", "energy_above_hull_meV_per_atom": 0, "magnetic_order_without_4f_moments": "none"}, "notes_on_the_results": {"notes": ["Within 1.5 eV of the Fermi level the density of states, per eV and atom and averaged over about 0.1 eV, is highest (0.45) at the lower end of that range. Within 1.5 eV of the Fermi level it is lowest (0.003) at −0.90 eV."]}, "run_times": {"this_property": ["Our DFT code, r²SCAN single point with density of states (24 atoms, 180 k-points, 1,188-point k-mesh for the density of states): 54 s on 16 vCPUs (AMD EPYC)."]}}